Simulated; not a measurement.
{"formula": "SrLaGa4", "space_group": "P6/mmm", "property": "orbital make-up of the electronic states", "method": {"name": "r²SCAN, with Löwdin's projections of the states", "program": "our DFT code", "known_error": "In our tests on 61 crystals, our DFT code and VASP agreed within 0.05 eV on a centre and 1 point on a share nine times in ten, but another choice of orbitals often changes a share by 10 to 60% of itself, and typically moves a centre by 0.1 eV, or by 0.3 for an early metal's d and 0.7 for a metal's p."}, "notes": ["Our DFT code projects the states on free atoms' orbitals, made orthogonal by Löwdin's method, and our own script averages over energy, so counts and shares are approximate.", "A shell's centre is the mean energy of the middle 80% of its filled states, over all its element's atoms, and its marks are the means around their 10% and 90% points. Its count includes its share of the bonds, so a formally empty shell has one too.", "Energies are from the Fermi level, and states are counted down to −12 eV, or −17 for La 5d, Ga 4s and Ga 4p. A shell may have gaps between its marks, so its centre is a mean and needn't be a level. Weight in a distant band can pull a mark far out, and the centre too.", "Densities of states are of both spins, and are converged to about 5%, except beside narrow peaks and in dips. Those at the Fermi level are averaged over about 0.1 eV, so beside a steep edge they take in its tail.", "The rest of the states lies in shells that aren't named, such as most elements' outer s, or in no orbital, as between the atoms. Most metals' empty p shells aren't projected on, so their neighbours' counts and shares take in part of that weight.", "The empty d shell of Sr is projected on for the shares, and not for the counts.", "The d shells of Sr and La are wide enough to take in part of the neighbours' states, so their weight in the filled states and at the Fermi level can be too high.", "The f shell of La is empty in the free atom, so its count is mixed in from other states, and its weight in the filled states and at the Fermi level depends much on the projection."], "values": {"filled_shells": {"La 5d": {"electrons_per_atom": 2.0, "centre_eV": -1.99, "lower_mark_eV": -6.8, "upper_mark_eV": -0.3}, "La 4f": {"electrons_per_atom": 0.1, "centre_eV": -1.41, "lower_mark_eV": -4.7, "upper_mark_eV": -0.2}, "Ga 4s": {"electrons_per_atom": 1.0, "centre_eV": -6.57, "lower_mark_eV": -8.6, "upper_mark_eV": -3.1}, "Ga 4p": {"electrons_per_atom": 2.4, "centre_eV": -2.17, "lower_mark_eV": -6.5, "upper_mark_eV": -0.5}}, "states_at_the_fermi_level_per_eV_per_atom": 0.27, "mean_states_per_eV_per_atom_in_ranges_from_the_fermi_level": {"−1.5 to 0 eV": 0.66, "−0.3 to 0 eV": 0.39, "0 to 0.3 eV": 0.25, "0 to 1.5 eV": 0.34}, "shares_at_the_fermi_level_percent": {"Ga 4p": 47, "La 5d": 33, "Sr 4d": 14, "La 4f": 3, "Ga 4s": 1, "the rest": 2}, "states_at_the_fermi_level_per_eV_per_atom_of_its_element": {"Sr 4d": 0.22, "La 5d": 0.54, "La 4f": 0.053, "Ga 4s": 0.004, "Ga 4p": 0.19}}, "structure": {"cell": {"a": 4.315, "c": 9.22}, "sites": [["Sr", "1a", 0, 0, 0], ["La", "1b", 0, 0, 0.5], ["Ga", "4h", "1/3", "2/3", 0.2634]], "relaxed_in": "r²SCAN", "starting_structure": "a calculated one, made by putting other elements into a structure from the Materials Project or the Crystallography Open Database and relaxing it with the learned potential PET-OMat"}, "ground_state": {"method": "r²SCAN", "program": "our DFT code", "energy_above_hull_meV_per_atom": 0, "magnetic_order": "none"}, "notes_on_the_results": {"notes": ["Within 1.5 eV of the Fermi level the density of states, per eV and atom and averaged over about 0.1 eV, is highest (1.00) at −0.70 eV. It stays above half of that from −1.48 to −0.23 eV. Within 1.5 eV of the Fermi level it is lowest (0.24) at +0.15 eV."]}, "run_times": {"this_property": ["Our DFT code, r²SCAN single point with density of states, 2 runs (6 atoms, 400 k-points, 2,268-point k-mesh for the density of states): 28 to 30 s each on 4 vCPUs (AMD EPYC).", "Of these, the runs added for the analysis of the shells (methods run: r²SCAN) used 1.9 vCPU-minutes.", "Of these, the runs added for the analysis of the Fermi level (methods run: r²SCAN) used 2.0 vCPU-minutes.", "A calculation may also rest on runs that weren't added for it."]}}